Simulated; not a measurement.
{"material": "amorphous Ga₀.₈Si₀.₂O₁.₁₆N₀.₂₉ on GaN", "family": "amorphous insulators on GaN and silicon carbide", "design": {"channel": "GaN", "host": "Ga", "guest": "Si", "share": 0.2, "nitrogen": 0.2}, "what": "one periodic stack of amorphous Ga₀.₈Si₀.₂O₁.₁₆N₀.₂₉ and GaN(0001), with two interfaces", "formula": "Ga164H18N138O70Si11", "method": "Quenched from the melt with the learned potential PET-MAD, and partly relaxed in r²SCAN with the channel's inner planes held. The barriers use this stack's line-up, HSE06 edges for the channel, and dielectric-dependent PBE0 edges for the vibrating glass. The channel is two mirrored halves, whose backs are capped with hydrogen and face each other across a gap.", "check_against_measurements": {"summary": "Barriers for holes were compared with 18 photoemission values from three groups, mostly of simple oxides on GaN. A change of insulator within one group's values was 0.63 eV off, against 1.03 eV for predicting no change, but among the metal oxides alone it was hardly better than predicting no change. Barriers for electrons failed the same check (1.6 eV off, no better than no change), and oxynitrides, the interface's own dipole and the other properties are unchecked.", "properties": {"barrier for holes": {"bar": "missed, with an error in a change of 0.63 eV, where 0.5 was allowed and predicting no change gives 1.03", "least_change_taken_as_resolved": "0.65 eV"}}, "failed": {"barrier for electrons": "an error in a change of 1.63 eV, against a bar of 0.50 and 1.60 for predicting no change"}}, "known_limit": "Against 12 measured cases on GaN and SiC, ten of this method's conduction edges were within about 0.8 eV, as often high as low. MgO's was about 3 eV too low, and that of an oxide of Al and Ti 1.5 eV too high. So a change in the barrier for electrons between insulators was no better than predicting none.", "caveats": ["By our own rule, a cell is partly crystallised if its cations' strongest Bragg peak is over half a perfect crystal's. Glassy ones have 0.15 to 0.4 of it, and some lie between.", "The hybrid's gaps of these glasses can miss those of real films by about 2 eV either way. Silica's is 9.9 eV against a measured 8.9 (Afanas'ev and Stesmans, 2000), and MgO's barriers on GaN are 2.3 eV for holes and 0.1 for electrons, against a measured 1.2 and 2.8 (Supardan and colleagues, 2019)."], "against_photoemission": "This very pair wasn't compared. In the check's Ga₂O₃ on GaN, the insulator's conduction edge over the channel's valence edge is 0.38 eV below one group's measured value, and the barrier for holes is within 0.1 eV of one group's measured value. Nitrogen moves the valence edge, and this design may miss by another amount.", "quench_ps": 13.8, "partly_crystallised": false, "strongest_bragg_peak_of_the_cations": 0.249, "barriers_ev": {"electrons": 0.682, "holes": 0.516}, "r2scan_gap_at_one_k_point_ev": 1.467, "largest_force_left_ev_angstrom": 0.054, "structure_from_learned_potential": {"lattice_angstrom": [[9.567, 5.524, 0.0], [-9.567, 5.524, 0.0], [0.0, 0.0, 48.298]], "sites_fractional": [["Ga", 0.9994, 0.4962, 0.581], ["Ga", 0.1692, 0.8356, 0.5827], ["Ga", 0.0038, 0.0018, 0.5825], ["Ga", 0.1668, 0.3301, 0.5811], ["Ga", 0.3301, 0.665, 0.581], ["Ga", 0.3355, 0.1663, 0.5797], ["Ga", 0.5013, 0.5003, 0.5793], ["Ga", 0.6657, 0.8307, 0.5797], ["Ga", 0.5041, 0.0002, 0.5826], ["Ga", 0.6671, 0.3334, 0.5782], ["Ga", 0.834, 0.6677, 0.5807], ["Ga", 0.8383, 0.1701, 0.5807], ["N", 0.1651, 0.6669, 0.568], ["N", 0.3387, 0.0001, 0.5682], ["N", 0.1685, 0.1663, 0.5673], ["N", 0.3326, 0.4993, 0.5679], ["N", 0.4987, 0.8325, 0.5686], ["N", 0.5001, 0.334, 0.5666], ["N", 0.6669, 0.6668, 0.5664], ["N", 0.8345, 0.9991, 0.569], ["N", 0.6677, 0.1648, 0.5674], ["N", 0.835, 0.501, 0.5677], ["N", 0.0017, 0.8348, 0.5684], ["N", 0.0043, 0.334, 0.5671], ["Ga", 0.1663, 0.6671, 0.5276], ["Ga", 0.3341, 0.9994, 0.5276], ["Ga", 0.1666, 0.1666, 0.5271], ["Ga", 0.3328, 0.4998, 0.5273], ["Ga", 0.4994, 0.8334, 0.5274], ["Ga", 0.4995, 0.3332, 0.5265], ["Ga", 0.6669, 0.6666, 0.5265], ["Ga", 0.8343, 0.0001, 0.5277], ["Ga", 0.6664, 0.1655, 0.5271], ["Ga", 0.8343, 0.5008, 0.5271], ["Ga", 0.0008, 0.834, 0.5278], ["Ga", 0.0009, 0.3338, 0.527], ["N", 0.0, 0.5, 0.5139], ["N", 0.1667, 0.8333, 0.5139], ["N", 0.0, 0.0, 0.5139], ["N", 0.1667, 0.3333, 0.5139], ["N", 0.3333, 0.6667, 0.5139], ["N", 0.3333, 0.1667, 0.5139], ["N", 0.5, 0.5, 0.5139], ["N", 0.6667, 0.8333, 0.5139], ["N", 0.5, 0.0, 0.5139], ["N", 0.6667, 0.3333, 0.5139], ["N", 0.8333, 0.6667, 0.5139], ["N", 0.8333, 0.1667, 0.5139], ["Ga", 0.0, 0.5, 0.4734], ["Ga", 0.1667, 0.8333, 0.4734], ["Ga", 0.0, 0.0, 0.4734], ["Ga", 0.1667, 0.3333, 0.4734], ["Ga", 0.3333, 0.6667, 0.4734], ["Ga", 0.3333, 0.1667, 0.4734], ["Ga", 0.5, 0.5, 0.4734], ["Ga", 0.6667, 0.8333, 0.4734], ["Ga", 0.5, 0.0, 0.4734], ["Ga", 0.6667, 0.3333, 0.4734], ["Ga", 0.8333, 0.6667, 0.4734], ["Ga", 0.8333, 0.1667, 0.4734], ["N", 0.1667, 0.6667, 0.4601], ["N", 0.3333, 1.0, 0.4601], ["N", 0.1667, 0.1667, 0.4601], ["N", 0.3333, 0.5, 0.4601], ["N", 0.5, 0.8333, 0.4601], ["N", 0.5, 0.3333, 0.4601], ["N", 0.6667, 0.6667, 0.4601], ["N", 0.8333, 1.0, 0.4601], ["N", 0.6667, 0.1667, 0.4601], ["N", 0.8333, 0.5, 0.4601], ["N", 0.0, 0.8333, 0.4601], ["N", 1.0, 0.3333, 0.4601], ["Ga", 0.1667, 0.6667, 0.4196], ["Ga", 0.3333, 1.0, 0.4196], ["Ga", 0.1667, 0.1667, 0.4196], ["Ga", 0.3333, 0.5, 0.4196], ["Ga", 0.5, 0.8333, 0.4196], ["Ga", 0.5, 0.3333, 0.4196], ["Ga", 0.6667, 0.6667, 0.4196], ["Ga", 0.8333, 1.0, 0.4196], ["Ga", 0.6667, 0.1667, 0.4196], ["Ga", 0.8333, 0.5, 0.4196], ["Ga", 0.0, 0.8333, 0.4196], ["Ga", 1.0, 0.3333, 0.4196], ["N", 0.0, 0.5, 0.4064], ["N", 0.1667, 0.8333, 0.4064], ["N", 0.0, 0.0, 0.4064], ["N", 0.1667, 0.3333, 0.4064], ["N", 0.3333, 0.6667, 0.4064], ["N", 0.3333, 0.1667, 0.4064], ["N", 0.5, 0.5, 0.4064], ["N", 0.6667, 0.8333, 0.4064], ["N", 0.5, 0.0, 0.4064], ["N", 0.6667, 0.3333, 0.4064], ["N", 0.8333, 0.6667, 0.4064], ["N", 0.8333, 0.1667, 0.4064], ["Ga", 0.0, 0.5, 0.3658], ["Ga", 0.1667, 0.8333, 0.3658], ["Ga", 0.0, 0.0, 0.3658], ["Ga", 0.1667, 0.3333, 0.3658], ["Ga", 0.3333, 0.6667, 0.3658], ["Ga", 0.3333, 0.1667, 0.3658], ["Ga", 0.5, 0.5, 0.3658], ["Ga", 0.6667, 0.8333, 0.3658], ["Ga", 0.5, 0.0, 0.3658], ["Ga", 0.6667, 0.3333, 0.3658], ["Ga", 0.8333, 0.6667, 0.3658], ["Ga", 0.8333, 0.1667, 0.3658], ["N", 0.1667, 0.6667, 0.3526], ["N", 0.3333, 1.0, 0.3526], ["N", 0.1667, 0.1667, 0.3526], ["N", 0.3333, 0.5, 0.3526], ["N", 0.5, 0.8333, 0.3526], ["N", 0.5, 0.3333, 0.3526], ["N", 0.6667, 0.6667, 0.3526], ["N", 0.8333, 1.0, 0.3526], ["N", 0.6667, 0.1667, 0.3526], ["N", 0.8333, 0.5, 0.3526], ["N", 0.0, 0.8333, 0.3526], ["N", 1.0, 0.3333, 0.3526], ["H", 0.3333, 1.0, 0.3315], ["H", 0.1667, 0.1667, 0.3315], ["H", 0.3333, 0.5, 0.3315], ["H", 0.5, 0.8333, 0.3315], ["H", 0.6667, 0.6667, 0.3315], ["H", 0.6667, 0.1667, 0.3315], ["H", 0.8333, 0.5, 0.3315], ["H", 0.0, 0.8333, 0.3315], ["H", 1.0, 0.3333, 0.3315], ["Ga", 0.003, 0.4997, 0.0002], ["Ga", 0.1683, 0.8298, 0.0003], ["Ga", 0.991, 0.9882, 0.9972], ["Ga", 0.1628, 0.3255, 0.9996], ["Ga", 0.3288, 0.6584, 0.0001], ["Ga", 0.3266, 0.1576, 0.0016], ["Ga", 0.5081, 0.5003, 0.9992], ["Ga", 0.663, 0.8293, 0.0031], ["Ga", 0.4969, 0.9938, 0.999], ["Ga", 0.6679, 0.3312, 0.0003], ["Ga", 0.8358, 0.6732, 0.0021], ["Ga", 0.8312, 0.1636, 0.0012], ["N", 0.1687, 0.6648, 0.0143], ["N", 0.3351, 0.9967, 0.0135], ["N", 0.1603, 0.1598, 0.0131], ["N", 0.3345, 0.4926, 0.0116], ["N", 0.4943, 0.8279, 0.0134], ["N", 0.4978, 0.3286, 0.0121], ["N", 0.6646, 0.665, 0.0158], ["N", 0.8305, 0.9967, 0.0134], ["N", 0.6642, 0.1624, 0.0129], ["N", 0.8339, 0.5011, 0.0122], ["N", 0.008, 0.8365, 0.0144], ["N", 0.9989, 0.3301, 0.0133], ["Ga", 0.1672, 0.667, 0.0541], ["Ga", 0.3335, 0.9991, 0.0538], ["Ga", 0.165, 0.1653, 0.0534], ["Ga", 0.3338, 0.499, 0.0531], ["Ga", 0.4987, 0.8327, 0.0539], ["Ga", 0.4996, 0.3331, 0.0534], ["Ga", 0.6662, 0.6662, 0.055], ["Ga", 0.8341, 0.9997, 0.0538], ["Ga", 0.6661, 0.1656, 0.0537], ["Ga", 0.8339, 0.5005, 0.0535], ["Ga", 0.002, 0.8351, 0.054], ["Ga", 0.0003, 0.3332, 0.0538], ["N", 0.0, 0.5, 0.067], ["N", 0.1667, 0.8333, 0.067], ["N", 0.0, 0.0, 0.067], ["N", 0.1667, 0.3333, 0.067], ["N", 0.3333, 0.6667, 0.067], ["N", 0.3333, 0.1667, 0.067], ["N", 0.5, 0.5, 0.067], ["N", 0.6667, 0.8333, 0.067], ["N", 0.5, 0.0, 0.067], ["N", 0.6667, 0.3333, 0.067], ["N", 0.8333, 0.6667, 0.067], ["N", 0.8333, 0.1667, 0.067], ["Ga", 0.0, 0.5, 0.1075], ["Ga", 0.1667, 0.8333, 0.1075], ["Ga", 0.0, 0.0, 0.1075], ["Ga", 0.1667, 0.3333, 0.1075], ["Ga", 0.3333, 0.6667, 0.1075], ["Ga", 0.3333, 0.1667, 0.1075], ["Ga", 0.5, 0.5, 0.1075], ["Ga", 0.6667, 0.8333, 0.1075], ["Ga", 0.5, 0.0, 0.1075], ["Ga", 0.6667, 0.3333, 0.1075], ["Ga", 0.8333, 0.6667, 0.1075], ["Ga", 0.8333, 0.1667, 0.1075], ["N", 0.1667, 0.6667, 0.1208], ["N", 0.3333, 1.0, 0.1208], ["N", 0.1667, 0.1667, 0.1208], ["N", 0.3333, 0.5, 0.1208], ["N", 0.5, 0.8333, 0.1208], ["N", 0.5, 0.3333, 0.1208], ["N", 0.6667, 0.6667, 0.1208], ["N", 0.8333, 1.0, 0.1208], ["N", 0.6667, 0.1667, 0.1208], ["N", 0.8333, 0.5, 0.1208], ["N", 0.0, 0.8333, 0.1208], ["N", 1.0, 0.3333, 0.1208], ["Ga", 0.1667, 0.6667, 0.1613], ["Ga", 0.3333, 1.0, 0.1613], ["Ga", 0.1667, 0.1667, 0.1613], ["Ga", 0.3333, 0.5, 0.1613], ["Ga", 0.5, 0.8333, 0.1613], ["Ga", 0.5, 0.3333, 0.1613], ["Ga", 0.6667, 0.6667, 0.1613], ["Ga", 0.8333, 1.0, 0.1613], ["Ga", 0.6667, 0.1667, 0.1613], ["Ga", 0.8333, 0.5, 0.1613], ["Ga", 0.0, 0.8333, 0.1613], ["Ga", 1.0, 0.3333, 0.1613], ["N", 0.0, 0.5, 0.1746], ["N", 0.1667, 0.8333, 0.1746], ["N", 0.0, 0.0, 0.1746], ["N", 0.1667, 0.3333, 0.1746], ["N", 0.3333, 0.6667, 0.1746], ["N", 0.3333, 0.1667, 0.1746], ["N", 0.5, 0.5, 0.1746], ["N", 0.6667, 0.8333, 0.1746], ["N", 0.5, 0.0, 0.1746], ["N", 0.6667, 0.3333, 0.1746], ["N", 0.8333, 0.6667, 0.1746], ["N", 0.8333, 0.1667, 0.1746], ["Ga", 0.0, 0.5, 0.2151], ["Ga", 0.1667, 0.8333, 0.2151], ["Ga", 0.0, 0.0, 0.2151], ["Ga", 0.1667, 0.3333, 0.2151], ["Ga", 0.3333, 0.6667, 0.2151], ["Ga", 0.3333, 0.1667, 0.2151], ["Ga", 0.5, 0.5, 0.2151], ["Ga", 0.6667, 0.8333, 0.2151], ["Ga", 0.5, 0.0, 0.2151], ["Ga", 0.6667, 0.3333, 0.2151], ["Ga", 0.8333, 0.6667, 0.2151], ["Ga", 0.8333, 0.1667, 0.2151], ["N", 0.1667, 0.6667, 0.2284], ["N", 0.3333, 1.0, 0.2284], ["N", 0.1667, 0.1667, 0.2284], ["N", 0.3333, 0.5, 0.2284], ["N", 0.5, 0.8333, 0.2284], ["N", 0.5, 0.3333, 0.2284], ["N", 0.6667, 0.6667, 0.2284], ["N", 0.8333, 1.0, 0.2284], ["N", 0.6667, 0.1667, 0.2284], ["N", 0.8333, 0.5, 0.2284], ["N", 0.0, 0.8333, 0.2284], ["N", 1.0, 0.3333, 0.2284], ["H", 0.3333, 1.0, 0.2495], ["H", 0.1667, 0.1667, 0.2495], ["H", 0.3333, 0.5, 0.2495], ["H", 0.5, 0.8333, 0.2495], ["H", 0.6667, 0.6667, 0.2495], ["H", 0.6667, 0.1667, 0.2495], ["H", 0.8333, 0.5, 0.2495], ["H", 0.0, 0.8333, 0.2495], ["H", 1.0, 0.3333, 0.2495], ["O", 0.261, 0.1965, 0.7863], ["N", 0.5219, 0.2926, 0.8048], ["O", 0.8433, 0.5215, 0.706], ["O", 0.1817, 0.8273, 0.9621], ["O", 0.1802, 0.3333, 0.6204], ["Si", 0.2552, 0.2322, 0.9463], ["N", 0.8018, 0.3949, 0.8245], ["O", 0.8326, 0.1722, 0.9608], ["O", 0.7046, 0.8088, 0.8204], ["O", 0.0299, 0.0673, 0.7126], ["N", 0.5067, 0.5016, 0.6197], ["Ga", 0.5147, 0.5131, 0.6812], ["Ga", 0.8751, 0.5872, 0.7427], ["O", 0.6595, 0.3111, 0.9617], ["O", 0.4784, 0.0337, 0.7562], ["Ga", 0.9348, 0.3434, 0.8329], ["O", 0.5778, 0.2278, 0.8564], ["Ga", 0.9644, 0.785, 0.8422], ["Si", 0.6194, 0.1301, 0.7373], ["Si", 0.6384, 0.3643, 0.8318], ["N", 0.4927, 0.9795, 0.9586], ["N", 0.2251, 0.8897, 0.7835], ["O", 0.0082, 0.5045, 0.6192], ["N", 0.1153, 0.5791, 0.6684], ["Si", 0.9703, 0.166, 0.9484], ["Ga", 0.5746, 0.3959, 0.9418], ["Si", 0.7154, 0.715, 0.9525], ["Ga", 0.1657, 0.0118, 0.7965], ["N", 0.5449, 0.0112, 0.8118], ["O", 0.8572, 0.7761, 0.9703], ["O", 0.3744, 0.7132, 0.7836], ["O", 0.3139, 0.6482, 0.6199], ["Ga", 0.8159, 0.1453, 0.6853], ["Ga", 0.6433, 0.6603, 0.8464], ["O", 0.7185, 0.2046, 0.7662], ["O", 0.558, 0.0104, 0.6221], ["O", 0.8235, 0.0406, 0.8635], ["Si", 0.4557, 0.765, 0.8778], ["O", 0.2378, 0.0032, 0.7166], ["O", 0.2978, 0.2588, 0.7146], ["Ga", 0.0563, 0.5969, 0.7045], ["Ga", 0.926, 0.5366, 0.7998], ["N", 0.9948, 0.2443, 0.7604], ["O", 0.9927, 0.2408, 0.6668], ["O", 0.6129, 0.4825, 0.8445], ["O", 0.3388, 0.6423, 0.9611], ["O", 0.9699, 0.1754, 0.9144], ["O", 0.4591, 0.8067, 0.6739], ["O", 0.0384, 0.9488, 0.7645], ["Ga", 0.4751, 0.0309, 0.8462], ["O", 0.3693, 0.4539, 0.8073], ["Ga", 0.7015, 0.3702, 0.6891], ["Ga", 0.6972, 0.1955, 0.6327], ["Si", 0.6613, 0.6572, 0.6311], ["N", 0.2835, 0.7089, 0.8702], ["O", 0.3089, 0.9711, 0.861], ["Ga", 0.1591, 0.2547, 0.8924], ["N", 0.7782, 0.2827, 0.6673], ["O", 0.2728, 0.1104, 0.9636], ["Ga", 0.4839, 0.8081, 0.9461], ["O", 0.206, 0.4933, 0.7594], ["Ga", 0.3014, 0.6276, 0.6827], ["Ga", 0.3543, 0.6627, 0.7446], ["Ga", 0.8547, 0.1839, 0.8878], ["O", 0.0452, 0.519, 0.9638], ["O", 0.7245, 0.9621, 0.6705], ["Si", 0.2212, 0.8225, 0.8777], ["Ga", 0.2541, 0.5228, 0.7975], ["Ga", 0.4636, 0.3199, 0.7293], ["O", 0.8695, 0.1558, 0.8182], ["O", 0.4028, 0.3705, 0.9512], ["O", 0.04, 0.0282, 0.62], ["O", 0.4937, 0.803, 0.9098], ["O", 0.8107, 0.7213, 0.8666], ["Ga", 0.5643, 0.1644, 0.789], ["Ga", 0.7916, 0.6354, 0.9004], ["Ga", 0.0907, 0.1767, 0.6463], ["Ga", 0.9972, 0.0835, 0.7482], ["O", 0.6353, 0.8003, 0.964], ["O", 0.062, 0.7434, 0.8665], ["Ga", 0.1826, 0.4884, 0.9422], ["O", 0.6442, 0.3138, 0.6165], ["O", 0.1313, 0.2204, 0.8567], ["Ga", 0.9809, 0.0834, 0.8402], ["Ga", 0.6418, 0.1515, 0.9434], ["O", 0.5479, 0.9223, 0.862], ["Ga", 0.6804, 0.957, 0.8329], ["O", 0.9003, 0.6318, 0.9268], ["O", 0.2318, 0.435, 0.9033], ["O", 0.0424, 0.7272, 0.7281], ["N", 0.344, 0.4927, 0.672], ["N", 0.1873, 0.8457, 0.6215], ["Si", 0.4029, 0.3424, 0.7917], ["Ga", 0.1892, 0.9996, 0.637], ["Ga", 0.3354, 0.4976, 0.6337], ["O", 0.8526, 0.2047, 0.6178], ["Ga", 0.4985, 0.3285, 0.6324], ["O", 0.5932, 0.2538, 0.7228], ["Si", 0.0337, 0.4074, 0.7501], ["O", 0.7986, 0.6674, 0.6179], ["O", 0.9786, 0.3595, 0.8705], ["Ga", 0.1544, 0.6764, 0.6345], ["N", 0.9471, 0.4923, 0.7645], ["N", 0.6899, 0.0627, 0.7165], ["N", 0.1416, 0.3024, 0.9582], ["O", 0.5042, 0.6629, 0.865], ["O", 0.9773, 0.0367, 0.961], ["O", 0.3481, 0.1681, 0.6183], ["Ga", 0.5811, 0.883, 0.6443], ["Ga", 0.8354, 0.137, 0.7796], ["Ga", 0.8644, 0.8344, 0.7889], ["O", 0.6376, 0.7889, 0.6191], ["O", 0.6288, 0.5523, 0.9658], ["O", 0.5863, 0.4971, 0.7146], ["O", 0.8207, 0.9655, 0.7711], ["N", 0.5324, 0.7239, 0.7299], ["O", 0.5498, 0.364, 0.6693], ["O", 0.7779, 0.6728, 0.7597], ["Ga", 0.6092, 0.6208, 0.7431], ["O", 0.1203, 0.5717, 0.9168], ["Ga", 0.0687, 0.6752, 0.9385], ["O", 0.4795, 0.4219, 0.7619], ["Ga", 0.3252, 0.9849, 0.94], ["O", 0.0924, 0.4888, 0.816], ["Si", 0.1864, 0.1031, 0.702], ["Ga", 0.5928, 0.2579, 0.8938], ["Ga", 0.9764, 0.393, 0.6521], ["Ga", 0.3866, 0.8836, 0.7877], ["O", 0.6604, 0.6658, 0.664], ["O", 0.4776, 0.1597, 0.9229], ["Ga", 0.1623, 0.8892, 0.7461], ["O", 0.7025, 0.711, 0.92], ["O", 0.6421, 0.4352, 0.9056], ["O", 0.7173, 0.1963, 0.9067], ["O", 0.9021, 0.6881, 0.8085], ["Ga", 0.1557, 0.5257, 0.8826], ["O", 0.2178, 0.1687, 0.9158], ["N", 0.0081, 0.9515, 0.8215], ["O", 0.2622, 0.6889, 0.716], ["N", 0.185, 0.1032, 0.6668], ["O", 0.2273, 0.8609, 0.9109], ["Ga", 0.5989, 0.8733, 0.7033], ["O", 0.0212, 0.4218, 0.7173]]}, "structure_after_r2scan": {"lattice_angstrom": [[9.567, 5.524, 0.0], [-9.567, 5.524, 0.0], [0.0, 0.0, 48.298]], "sites_fractional": [["Ga", 0.999, 0.4965, 0.5814], ["Ga", 0.1686, 0.8365, 0.5827], ["Ga", 0.0032, 0.0027, 0.5826], ["Ga", 0.1666, 0.3306, 0.5813], ["Ga", 0.3295, 0.6656, 0.581], ["Ga", 0.3352, 0.1669, 0.5799], ["Ga", 0.5007, 0.5009, 0.5795], ["Ga", 0.6652, 0.8312, 0.5798], ["Ga", 0.5042, 0.0012, 0.5828], ["Ga", 0.6663, 0.3336, 0.5784], ["Ga", 0.8333, 0.6683, 0.5809], ["Ga", 0.8372, 0.1705, 0.5807], ["N", 0.1645, 0.6674, 0.5681], ["N", 0.3386, 0.0008, 0.5682], ["N", 0.1685, 0.1671, 0.5673], ["N", 0.3323, 0.5, 0.5678], ["N", 0.4986, 0.8332, 0.5686], ["N", 0.4999, 0.3347, 0.5666], ["N", 0.6663, 0.6675, 0.5664], ["N", 0.8338, 0.9995, 0.5689], ["N", 0.667, 0.1656, 0.5673], ["N", 0.8346, 0.5014, 0.5679], ["N", 0.0008, 0.8355, 0.5684], ["N", 0.0041, 0.3347, 0.5672], ["Ga", 0.1661, 0.6671, 0.5277], ["Ga", 0.3343, 0.9996, 0.5277], ["Ga", 0.1667, 0.1668, 0.5273], ["Ga", 0.3326, 0.4998, 0.5274], ["Ga", 0.4994, 0.8336, 0.5276], ["Ga", 0.4995, 0.3333, 0.5266], ["Ga", 0.6669, 0.6667, 0.5266], ["Ga", 0.8342, 0.0001, 0.5278], ["Ga", 0.6662, 0.1656, 0.5271], ["Ga", 0.8342, 0.5009, 0.5273], ["Ga", 0.0006, 0.834, 0.5279], ["Ga", 0.0011, 0.334, 0.5272], ["N", 0.0, 0.5, 0.5139], ["N", 0.1667, 0.8333, 0.5139], ["N", 0.0, 0.0, 0.5139], ["N", 0.1667, 0.3333, 0.5139], ["N", 0.3333, 0.6667, 0.5139], ["N", 0.3333, 0.1667, 0.5139], ["N", 0.5, 0.5, 0.5139], ["N", 0.6667, 0.8333, 0.5139], ["N", 0.5, 0.0, 0.5139], ["N", 0.6667, 0.3333, 0.5139], ["N", 0.8333, 0.6667, 0.5139], ["N", 0.8333, 0.1667, 0.5139], ["Ga", 0.0, 0.5, 0.4734], ["Ga", 0.1667, 0.8333, 0.4734], ["Ga", 0.0, 0.0, 0.4734], ["Ga", 0.1667, 0.3333, 0.4734], ["Ga", 0.3333, 0.6667, 0.4734], ["Ga", 0.3333, 0.1667, 0.4734], ["Ga", 0.5, 0.5, 0.4734], ["Ga", 0.6667, 0.8333, 0.4734], ["Ga", 0.5, 0.0, 0.4734], ["Ga", 0.6667, 0.3333, 0.4734], ["Ga", 0.8333, 0.6667, 0.4734], ["Ga", 0.8333, 0.1667, 0.4734], ["N", 0.1667, 0.6667, 0.4601], ["N", 0.3333, 1.0, 0.4601], ["N", 0.1667, 0.1667, 0.4601], ["N", 0.3333, 0.5, 0.4601], ["N", 0.5, 0.8333, 0.4601], ["N", 0.5, 0.3333, 0.4601], ["N", 0.6667, 0.6667, 0.4601], ["N", 0.8333, 1.0, 0.4601], ["N", 0.6667, 0.1667, 0.4601], ["N", 0.8333, 0.5, 0.4601], ["N", 0.0, 0.8333, 0.4601], ["N", 1.0, 0.3333, 0.4601], ["Ga", 0.1667, 0.6667, 0.4196], ["Ga", 0.3333, 1.0, 0.4196], ["Ga", 0.1667, 0.1667, 0.4196], ["Ga", 0.3333, 0.5, 0.4196], ["Ga", 0.5, 0.8333, 0.4196], ["Ga", 0.5, 0.3333, 0.4196], ["Ga", 0.6667, 0.6667, 0.4196], ["Ga", 0.8333, 1.0, 0.4196], ["Ga", 0.6667, 0.1667, 0.4196], ["Ga", 0.8333, 0.5, 0.4196], ["Ga", 0.0, 0.8333, 0.4196], ["Ga", 1.0, 0.3333, 0.4196], ["N", 0.0, 0.5, 0.4064], ["N", 0.1667, 0.8333, 0.4064], ["N", 0.0, 0.0, 0.4064], ["N", 0.1667, 0.3333, 0.4064], ["N", 0.3333, 0.6667, 0.4064], ["N", 0.3333, 0.1667, 0.4064], ["N", 0.5, 0.5, 0.4064], ["N", 0.6667, 0.8333, 0.4064], ["N", 0.5, 0.0, 0.4064], ["N", 0.6667, 0.3333, 0.4064], ["N", 0.8333, 0.6667, 0.4064], ["N", 0.8333, 0.1667, 0.4064], ["Ga", 0.0, 0.5, 0.3658], ["Ga", 0.1667, 0.8333, 0.3658], ["Ga", 0.0, 0.0, 0.3658], ["Ga", 0.1667, 0.3333, 0.3658], ["Ga", 0.3333, 0.6667, 0.3658], ["Ga", 0.3333, 0.1667, 0.3658], ["Ga", 0.5, 0.5, 0.3658], ["Ga", 0.6667, 0.8333, 0.3658], ["Ga", 0.5, 0.0, 0.3658], ["Ga", 0.6667, 0.3333, 0.3658], ["Ga", 0.8333, 0.6667, 0.3658], ["Ga", 0.8333, 0.1667, 0.3658], ["N", 0.1667, 0.6667, 0.3526], ["N", 0.3333, 1.0, 0.3526], ["N", 0.1667, 0.1667, 0.3526], ["N", 0.3333, 0.5, 0.3526], ["N", 0.5, 0.8333, 0.3526], ["N", 0.5, 0.3333, 0.3526], ["N", 0.6667, 0.6667, 0.3526], ["N", 0.8333, 1.0, 0.3526], ["N", 0.6667, 0.1667, 0.3526], ["N", 0.8333, 0.5, 0.3526], ["N", 0.0, 0.8333, 0.3526], ["N", 1.0, 0.3333, 0.3526], ["H", 0.3333, 1.0, 0.3315], ["H", 0.1667, 0.1667, 0.3315], ["H", 0.3333, 0.5, 0.3315], ["H", 0.5, 0.8333, 0.3315], ["H", 0.6667, 0.6667, 0.3315], ["H", 0.6667, 0.1667, 0.3315], ["H", 0.8333, 0.5, 0.3315], ["H", 0.0, 0.8333, 0.3315], ["H", 1.0, 0.3333, 0.3315], ["Ga", 0.0027, 0.5012, 0.9999], ["Ga", 0.168, 0.831, 0.0001], ["Ga", 0.9893, 0.9882, 0.9966], ["Ga", 0.1627, 0.3276, 0.9994], ["Ga", 0.3289, 0.6601, 0.9999], ["Ga", 0.3258, 0.1591, 0.0012], ["Ga", 0.507, 0.5006, 0.9984], ["Ga", 0.6622, 0.8304, 0.003], ["Ga", 0.4968, 0.9963, 0.9987], ["Ga", 0.668, 0.3327, 0.0002], ["Ga", 0.8347, 0.6751, 0.0018], ["Ga", 0.8314, 0.1651, 0.0008], ["N", 0.1686, 0.666, 0.0142], ["N", 0.3347, 0.9985, 0.0134], ["N", 0.1597, 0.1609, 0.0129], ["N", 0.3346, 0.4944, 0.0116], ["N", 0.4941, 0.83, 0.0133], ["N", 0.4979, 0.33, 0.012], ["N", 0.6632, 0.6655, 0.0156], ["N", 0.8302, 0.9979, 0.0132], ["N", 0.6647, 0.164, 0.0128], ["N", 0.8339, 0.5031, 0.0121], ["N", 0.0078, 0.8378, 0.0143], ["N", 0.9987, 0.3317, 0.0132], ["Ga", 0.1672, 0.6672, 0.0539], ["Ga", 0.3334, 0.9993, 0.0537], ["Ga", 0.1648, 0.1654, 0.0532], ["Ga", 0.3339, 0.4991, 0.053], ["Ga", 0.4986, 0.833, 0.0538], ["Ga", 0.4995, 0.3334, 0.0533], ["Ga", 0.666, 0.6662, 0.0548], ["Ga", 0.8342, 0.9999, 0.0536], ["Ga", 0.6661, 0.1657, 0.0536], ["Ga", 0.834, 0.5009, 0.0533], ["Ga", 0.002, 0.8354, 0.0539], ["Ga", 0.0003, 0.3334, 0.0537], ["N", 0.0, 0.5, 0.067], ["N", 0.1667, 0.8333, 0.067], ["N", 0.0, 0.0, 0.067], ["N", 0.1667, 0.3333, 0.067], ["N", 0.3333, 0.6667, 0.067], ["N", 0.3333, 0.1667, 0.067], ["N", 0.5, 0.5, 0.067], ["N", 0.6667, 0.8333, 0.067], ["N", 0.5, 0.0, 0.067], ["N", 0.6667, 0.3333, 0.067], ["N", 0.8333, 0.6667, 0.067], ["N", 0.8333, 0.1667, 0.067], ["Ga", 0.0, 0.5, 0.1075], ["Ga", 0.1667, 0.8333, 0.1075], ["Ga", 0.0, 0.0, 0.1075], ["Ga", 0.1667, 0.3333, 0.1075], ["Ga", 0.3333, 0.6667, 0.1075], ["Ga", 0.3333, 0.1667, 0.1075], ["Ga", 0.5, 0.5, 0.1075], ["Ga", 0.6667, 0.8333, 0.1075], ["Ga", 0.5, 0.0, 0.1075], ["Ga", 0.6667, 0.3333, 0.1075], ["Ga", 0.8333, 0.6667, 0.1075], ["Ga", 0.8333, 0.1667, 0.1075], ["N", 0.1667, 0.6667, 0.1208], ["N", 0.3333, 1.0, 0.1208], ["N", 0.1667, 0.1667, 0.1208], ["N", 0.3333, 0.5, 0.1208], ["N", 0.5, 0.8333, 0.1208], ["N", 0.5, 0.3333, 0.1208], ["N", 0.6667, 0.6667, 0.1208], ["N", 0.8333, 1.0, 0.1208], ["N", 0.6667, 0.1667, 0.1208], ["N", 0.8333, 0.5, 0.1208], ["N", 0.0, 0.8333, 0.1208], ["N", 1.0, 0.3333, 0.1208], ["Ga", 0.1667, 0.6667, 0.1613], ["Ga", 0.3333, 1.0, 0.1613], ["Ga", 0.1667, 0.1667, 0.1613], ["Ga", 0.3333, 0.5, 0.1613], ["Ga", 0.5, 0.8333, 0.1613], ["Ga", 0.5, 0.3333, 0.1613], ["Ga", 0.6667, 0.6667, 0.1613], ["Ga", 0.8333, 1.0, 0.1613], ["Ga", 0.6667, 0.1667, 0.1613], ["Ga", 0.8333, 0.5, 0.1613], ["Ga", 0.0, 0.8333, 0.1613], ["Ga", 1.0, 0.3333, 0.1613], ["N", 0.0, 0.5, 0.1746], ["N", 0.1667, 0.8333, 0.1746], ["N", 0.0, 0.0, 0.1746], ["N", 0.1667, 0.3333, 0.1746], ["N", 0.3333, 0.6667, 0.1746], ["N", 0.3333, 0.1667, 0.1746], ["N", 0.5, 0.5, 0.1746], ["N", 0.6667, 0.8333, 0.1746], ["N", 0.5, 0.0, 0.1746], ["N", 0.6667, 0.3333, 0.1746], ["N", 0.8333, 0.6667, 0.1746], ["N", 0.8333, 0.1667, 0.1746], ["Ga", 0.0, 0.5, 0.2151], ["Ga", 0.1667, 0.8333, 0.2151], ["Ga", 0.0, 0.0, 0.2151], ["Ga", 0.1667, 0.3333, 0.2151], ["Ga", 0.3333, 0.6667, 0.2151], ["Ga", 0.3333, 0.1667, 0.2151], ["Ga", 0.5, 0.5, 0.2151], ["Ga", 0.6667, 0.8333, 0.2151], ["Ga", 0.5, 0.0, 0.2151], ["Ga", 0.6667, 0.3333, 0.2151], ["Ga", 0.8333, 0.6667, 0.2151], ["Ga", 0.8333, 0.1667, 0.2151], ["N", 0.1667, 0.6667, 0.2284], ["N", 0.3333, 1.0, 0.2284], ["N", 0.1667, 0.1667, 0.2284], ["N", 0.3333, 0.5, 0.2284], ["N", 0.5, 0.8333, 0.2284], ["N", 0.5, 0.3333, 0.2284], ["N", 0.6667, 0.6667, 0.2284], ["N", 0.8333, 1.0, 0.2284], ["N", 0.6667, 0.1667, 0.2284], ["N", 0.8333, 0.5, 0.2284], ["N", 0.0, 0.8333, 0.2284], ["N", 1.0, 0.3333, 0.2284], ["H", 0.3333, 1.0, 0.2495], ["H", 0.1667, 0.1667, 0.2495], ["H", 0.3333, 0.5, 0.2495], ["H", 0.5, 0.8333, 0.2495], ["H", 0.6667, 0.6667, 0.2495], ["H", 0.6667, 0.1667, 0.2495], ["H", 0.8333, 0.5, 0.2495], ["H", 0.0, 0.8333, 0.2495], ["H", 1.0, 0.3333, 0.2495], ["O", 0.2594, 0.2033, 0.7864], ["N", 0.5209, 0.2993, 0.8049], ["O", 0.8427, 0.5265, 0.7059], ["O", 0.181, 0.8305, 0.9619], ["O", 0.1814, 0.3354, 0.6203], ["Si", 0.2574, 0.2393, 0.9465], ["N", 0.8003, 0.4019, 0.8241], ["O", 0.8336, 0.1759, 0.9607], ["O", 0.7012, 0.8177, 0.8207], ["O", 0.0301, 0.0728, 0.7124], ["N", 0.5057, 0.5029, 0.6197], ["Ga", 0.5121, 0.5148, 0.6817], ["Ga", 0.8745, 0.5942, 0.7425], ["O", 0.6606, 0.3149, 0.9618], ["O", 0.4772, 0.0375, 0.7564], ["Ga", 0.9337, 0.3513, 0.8328], ["O", 0.5776, 0.2365, 0.8563], ["Ga", 0.9624, 0.7938, 0.842], ["Si", 0.618, 0.1339, 0.7374], ["Si", 0.638, 0.3733, 0.8317], ["N", 0.4918, 0.9839, 0.9583], ["N", 0.2241, 0.8971, 0.7838], ["O", 0.0085, 0.5066, 0.6195], ["N", 0.116, 0.5853, 0.6687], ["Si", 0.9719, 0.172, 0.9482], ["Ga", 0.5765, 0.4006, 0.9418], ["Si", 0.7176, 0.7218, 0.9522], ["Ga", 0.1642, 0.0189, 0.7966], ["N", 0.5452, 0.0195, 0.812], ["O", 0.8581, 0.7837, 0.9706], ["O", 0.3737, 0.7213, 0.7835], ["O", 0.3121, 0.6492, 0.6197], ["Ga", 0.8151, 0.149, 0.6855], ["Ga", 0.6412, 0.6695, 0.8464], ["O", 0.7174, 0.2105, 0.7662], ["O", 0.5578, 0.0117, 0.622], ["O", 0.8217, 0.0492, 0.8635], ["Si", 0.4536, 0.7733, 0.8777], ["O", 0.2391, 0.0096, 0.7167], ["O", 0.2984, 0.2649, 0.7143], ["Ga", 0.057, 0.6048, 0.7048], ["Ga", 0.9265, 0.5448, 0.7997], ["N", 0.993, 0.2505, 0.7599], ["O", 0.9924, 0.2451, 0.6668], ["O", 0.6125, 0.4922, 0.8441], ["O", 0.3381, 0.6468, 0.9609], ["O", 0.9722, 0.1836, 0.9144], ["O", 0.4581, 0.8101, 0.6738], ["O", 0.0384, 0.9563, 0.7644], ["Ga", 0.4739, 0.0395, 0.8461], ["O", 0.3687, 0.4617, 0.807], ["Ga", 0.7004, 0.3734, 0.6895], ["Ga", 0.6973, 0.1974, 0.6331], ["Si", 0.6596, 0.6579, 0.6313], ["N", 0.282, 0.7187, 0.8698], ["O", 0.3052, 0.979, 0.8598], ["Ga", 0.1604, 0.2644, 0.8922], ["N", 0.7777, 0.2866, 0.6674], ["O", 0.273, 0.1145, 0.9631], ["Ga", 0.4834, 0.8127, 0.946], ["O", 0.2048, 0.4999, 0.7594], ["Ga", 0.301, 0.6316, 0.6832], ["Ga", 0.3535, 0.6691, 0.7447], ["Ga", 0.8567, 0.1931, 0.8877], ["O", 0.0428, 0.5211, 0.9634], ["O", 0.7241, 0.9665, 0.6705], ["Si", 0.2195, 0.8324, 0.8771], ["Ga", 0.253, 0.5307, 0.7974], ["Ga", 0.4626, 0.3235, 0.7297], ["O", 0.8697, 0.1645, 0.8181], ["O", 0.4056, 0.3753, 0.953], ["O", 0.04, 0.0315, 0.6199], ["O", 0.4907, 0.8088, 0.9098], ["O", 0.8087, 0.7296, 0.8665], ["Ga", 0.565, 0.1719, 0.7892], ["Ga", 0.7913, 0.643, 0.9], ["Ga", 0.0902, 0.1804, 0.6465], ["Ga", 0.9962, 0.0901, 0.748], ["O", 0.635, 0.8044, 0.9639], ["O", 0.0595, 0.752, 0.8665], ["Ga", 0.1828, 0.4948, 0.9415], ["O", 0.6414, 0.3131, 0.6166], ["O", 0.1284, 0.2284, 0.8567], ["Ga", 0.9782, 0.091, 0.84], ["Ga", 0.6396, 0.1556, 0.9427], ["O", 0.5459, 0.9311, 0.8624], ["Ga", 0.6779, 0.9656, 0.833], ["O", 0.8981, 0.6382, 0.9268], ["O", 0.2307, 0.4447, 0.9032], ["O", 0.0417, 0.7354, 0.7279], ["N", 0.3425, 0.4962, 0.6722], ["N", 0.1841, 0.8471, 0.6215], ["Si", 0.4016, 0.3489, 0.7919], ["Ga", 0.1874, 0.0019, 0.6372], ["Ga", 0.3346, 0.5001, 0.634], ["O", 0.8496, 0.2046, 0.6175], ["Ga", 0.4966, 0.3294, 0.6328], ["O", 0.5909, 0.2564, 0.7227], ["Si", 0.0327, 0.4143, 0.75], ["O", 0.7967, 0.668, 0.6178], ["O", 0.9774, 0.3691, 0.8706], ["Ga", 0.1549, 0.6794, 0.6347], ["N", 0.9466, 0.4996, 0.7643], ["N", 0.6889, 0.0664, 0.7167], ["N", 0.1431, 0.3081, 0.958], ["O", 0.5007, 0.6701, 0.8648], ["O", 0.9798, 0.0427, 0.9605], ["O", 0.3469, 0.1693, 0.6183], ["Ga", 0.5814, 0.8851, 0.6444], ["Ga", 0.8347, 0.1436, 0.7795], ["Ga", 0.8654, 0.8425, 0.7883], ["O", 0.6371, 0.7902, 0.619], ["O", 0.6336, 0.5588, 0.9653], ["O", 0.5861, 0.5005, 0.7149], ["O", 0.8194, 0.9718, 0.7708], ["N", 0.5293, 0.725, 0.7293], ["O", 0.5493, 0.367, 0.6694], ["O", 0.7774, 0.6795, 0.7594], ["Ga", 0.6071, 0.6241, 0.7433], ["O", 0.1229, 0.5831, 0.9166], ["Ga", 0.0654, 0.6788, 0.9386], ["O", 0.4778, 0.4268, 0.7619], ["Ga", 0.3249, 0.99, 0.9397], ["O", 0.0916, 0.4961, 0.816], ["Si", 0.1866, 0.1085, 0.702], ["Ga", 0.5945, 0.2666, 0.8936], ["Ga", 0.9765, 0.3996, 0.6535], ["Ga", 0.3859, 0.8919, 0.788], ["O", 0.6576, 0.6671, 0.6641], ["O", 0.4792, 0.1684, 0.9228], ["Ga", 0.1616, 0.8965, 0.7464], ["O", 0.706, 0.7219, 0.9198], ["O", 0.6417, 0.4428, 0.9057], ["O", 0.7182, 0.2041, 0.9065], ["O", 0.9025, 0.6968, 0.8083], ["Ga", 0.1548, 0.5357, 0.8822], ["O", 0.2255, 0.1833, 0.9154], ["N", 0.0054, 0.9595, 0.8213], ["O", 0.2623, 0.6964, 0.7161], ["N", 0.1851, 0.1068, 0.6668], ["O", 0.2282, 0.8731, 0.9103], ["Ga", 0.5974, 0.8776, 0.7034], ["O", 0.0226, 0.4296, 0.7172]]}, "definitions": "The barrier for holes is the channel's valence edge less the insulator's, and that for electrons is the insulator's conduction edge less the channel's. By our own rule, the glass's valence edge passes over one filled level for every 20 anions, which in oxides usually puts it 0.2 to 0.7 eV under the highest, and with nitrogen can put it further. Its conduction edge passes over up to as many empty levels that are spread over fewer than ten atoms.", "run_times": ["r²SCAN and HSE06 on the channel's crystal (4 atoms): 11 s on 16 vCPUs (Intel Xeon).", "melt, quench and vibrations of the glass with PET-MAD, 6 runs (125 atoms): 1,916 to 2,799 s each on 4 vCPUs (AMD EPYC).", "r²SCAN relaxation of the glass in the DFT code, 6 runs (125 atoms): 270 to 774 s each on 16 vCPUs (AMD EPYC, Intel Xeon).", "levels of the glass in the DFT code, once with HSE06 and twice with dielectric-dependent PBE0, 6 runs (125 atoms): 382 to 780 s each on 16 vCPUs (AMD EPYC).", "melt and quench of the insulator on the channel with PET-MAD, 10 runs (311 atoms): 1,179 to 1,653 s each on 16 vCPUs (AMD EPYC).", "r²SCAN relaxation of the stack in the DFT code, 10 runs (401 atoms): 376 to 906 s each on 16 vCPUs (AMD EPYC, Intel Xeon)."]}